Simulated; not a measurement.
{"material": "amorphous Sr₀.₆Ta₀.₄O₁.₆ on Si", "family": "amorphous insulators on silicon, germanium and other cubic channels", "design": {"channel": "Si", "host": "Sr", "guest": "Ta", "share": 0.4, "nitrogen": 0}, "what": "one cell of amorphous Sr₀.₆Ta₀.₄O₁.₆", "formula": "Sr24Ta16O64", "method": "Quenched from the melt with the learned potential PET-MAD, which also gave the vibrations, and relaxed with its cell in r²SCAN (our DFT code). The gap with vibrations is from one snapshot, so its difference from the gap at rest is noisy. A gap is at Γ. It passes over one filled level for every 20 anions, and up to as many empty ones that are spread over fewer than ten atoms. The optical permittivity is from r²SCAN in VASP.", "check_against_measurements": {"summary": "This method failed its check, against internal photoemission from one group on 12 channels and photoemission from seven groups on silicon. Between channels, a change in the insulator's conduction edge over the channel's valence edge was 0.68 eV off (root mean square), where 0.5 was allowed and predicting no change gives 0.70. A change of insulator was 0.69 eV off for electrons, against 0.64, and 0.87 for holes, against 0.92. Without silica, both were about twice as far off as predicting no change. Against internal photoemission, the conduction edges of insulators other than silica lay 0.5 eV too low on silicon, on average, and 0.5 eV too high on germanium. Barriers for holes were 0.7 eV too high on average, and Al₂O₃'s and HfO₂'s on silicon 0.9 to 2.3 eV too high. Nine of the alloy channels weren't compared, SiGe among them. The channel's gap, which the barrier for electrons subtracts, is unchecked, as are the density, the permittivity and the bonds.", "properties": {}}, "caveats": ["By our own rule, a cell is partly crystallised if its cations' strongest Bragg peak is over half a perfect crystal's. Glassy ones have 0.15 to 0.4 of it, and some lie between.", "The hybrid's gaps of these glasses can miss those of real films by about 2 eV either way. Silica's is 9.9 eV against a measured 8.9 (Afanas'ev and Stesmans, 2000)."], "quench_ps": 13.8, "partly_crystallised": false, "density_g_cm3": 5.686, "optical_permittivity_zz": 3.201, "gap_ev": {"r2scan": 4.254, "hse06": 5.268, "dielectric_dependent_pbe0": 6.577, "dielectric_dependent_pbe0_with_vibrations": 6.379}, "cations": {"Sr": {"anions_around": 6.375, "median_bond_angstrom": 2.542}, "Ta": {"anions_around": 5.062, "median_bond_angstrom": 1.907}}, "largest_force_left_ev_angstrom": 0.04, "structure_from_learned_potential": {"lattice_angstrom": [[12.222, 0.0, 0.0], [0.0, 12.222, 0.0], [0.0, 0.0, 12.222]], "sites_fractional": [["Sr", 0.7393, 0.5693, 0.4684], ["O", 0.5842, 0.9491, 0.1722], ["O", 0.1159, 0.0836, 0.2005], ["Sr", 0.159, 0.0859, 0.5502], ["Ta", 0.4582, 0.0434, 0.5285], ["O", 0.7858, 0.2374, 0.2128], ["O", 0.5068, 0.0999, 0.6611], ["Ta", 0.5928, 0.4855, 0.6905], ["O", 0.7159, 0.7718, 0.4963], ["O", 0.3222, 0.5036, 0.1123], ["O", 0.3417, 0.1319, 0.5068], ["Ta", 0.5148, 0.2274, 0.9948], ["O", 0.2789, 0.4976, 0.787], ["O", 0.9642, 0.1114, 0.5365], ["Ta", 0.8442, 0.3664, 0.2662], ["Sr", 0.9201, 0.5209, 0.7534], ["Ta", 0.1737, 0.945, 0.2394], ["O", 0.2015, 0.6672, 0.0516], ["Sr", 0.0293, 0.7762, 0.0218], ["Sr", 0.902, 0.8276, 0.3473], ["O", 0.6373, 0.8131, 0.7206], ["Sr", 0.4596, 0.7428, 0.6774], ["Sr", 0.0379, 0.794, 0.6456], ["O", 0.3151, 0.714, 0.8234], ["O", 0.9388, 0.5196, 0.5387], ["O", 0.5654, 0.6553, 0.3662], ["O", 0.4073, 0.906, 0.8036], ["Ta", 0.4527, 0.5708, 0.4284], ["O", 0.7561, 0.4796, 0.197], ["O", 0.6473, 0.1741, 0.9453], ["O", 0.2986, 0.9776, 0.1551], ["O", 0.2052, 0.9097, 0.6699], ["Sr", 0.6349, 0.1206, 0.2382], ["Sr", 0.4134, 0.5403, 0.9314], ["O", 0.88, 0.6389, 0.3542], ["Ta", 0.2558, 0.8702, 0.8108], ["O", 0.7372, 0.985, 0.6482], ["O", 0.1892, 0.3271, 0.2332], ["Ta", 0.1002, 0.3526, 0.3507], ["Sr", 0.2093, 0.4474, 0.5992], ["O", 0.8394, 0.4241, 0.9147], ["Sr", 0.8365, 0.2232, 0.9906], ["Sr", 0.378, 0.3739, 0.2419], ["Ta", 0.3088, 0.6579, 0.1588], ["Ta", 0.7622, 0.8257, 0.6284], ["O", 0.9849, 0.4636, 0.3009], ["Sr", 0.9112, 0.3088, 0.551], ["O", 0.1611, 0.3017, 0.9419], ["O", 0.5106, 0.3604, 0.668], ["Ta", 0.8266, 0.0509, 0.5288], ["Sr", 0.93, 0.0933, 0.2468], ["Sr", 0.2202, 0.1202, 0.0368], ["Sr", 0.2574, 0.7775, 0.4426], ["O", 0.9791, 0.1722, 0.863], ["O", 0.7379, 0.4556, 0.6611], ["O", 0.4741, 0.4201, 0.4132], ["O", 0.1175, 0.771, 0.8289], ["O", 0.0646, 0.7202, 0.4533], ["O", 0.181, 0.9536, 0.3918], ["O", 0.5612, 0.5833, 0.8027], ["O", 0.3569, 0.5897, 0.308], ["O", 0.4738, 0.3484, 0.9155], ["O", 0.0342, 0.3629, 0.7125], ["O", 0.7956, 0.0127, 0.3823], ["O", 0.7399, 0.8073, 0.2163], ["O", 0.1473, 0.4957, 0.4125], ["O", 0.4148, 0.1238, 0.9472], ["Ta", 0.0051, 0.5824, 0.4193], ["O", 0.7929, 0.0395, 0.1083], ["O", 0.9655, 0.2679, 0.34], ["Ta", 0.833, 0.5002, 0.0473], ["Ta", 0.0894, 0.2601, 0.8136], ["O", 0.7588, 0.1854, 0.5537], ["O", 0.2503, 0.7783, 0.2462], ["O", 0.5046, 0.2482, 0.1466], ["O", 0.9437, 0.5982, 0.0595], ["O", 0.356, 0.6249, 0.5352], ["O", 0.5589, 0.0855, 0.422], ["O", 0.5622, 0.5714, 0.5689], ["O", 0.7067, 0.5847, 0.0133], ["O", 0.1955, 0.1877, 0.731], ["O", 0.0717, 0.5477, 0.8873], ["Sr", 0.5997, 0.8659, 0.3577], ["Sr", 0.3863, 0.2305, 0.758], ["O", 0.2137, 0.9528, 0.9289], ["O", 0.1409, 0.2884, 0.4819], ["O", 0.8342, 0.8276, 0.0062], ["O", 0.9187, 0.3721, 0.113], ["Sr", 0.5973, 0.9973, 0.8045], ["O", 0.0372, 0.8771, 0.2023], ["Sr", 0.4368, 0.9074, 0.0376], ["Sr", 0.1119, 0.4618, 0.0633], ["Ta", 0.7269, 0.9024, 0.09], ["Sr", 0.717, 0.7233, 0.8804], ["O", 0.4393, 0.7052, 0.0958], ["O", 0.768, 0.3795, 0.4021], ["O", 0.8491, 0.7261, 0.7098], ["O", 0.1171, 0.6097, 0.6694], ["Sr", 0.6322, 0.6422, 0.1785], ["O", 0.6267, 0.8809, 0.9684], ["O", 0.8941, 0.8949, 0.5547], ["Ta", 0.1786, 0.6164, 0.8075], ["Sr", 0.6026, 0.2811, 0.5012], ["O", 0.4401, 0.8901, 0.5112]]}, "structure_after_r2scan": {"lattice_angstrom": [[12.023, 0.149, 0.399], [0.149, 12.233, -0.276], [0.399, -0.276, 11.979]], "sites_fractional": [["Sr", 0.7907, 0.5785, 0.4996], ["O", 0.5776, 0.9364, 0.1869], ["O", 0.1115, 0.1212, 0.2761], ["Sr", 0.1629, 0.0847, 0.5545], ["Ta", 0.4674, 0.0664, 0.5321], ["O", 0.7507, 0.2447, 0.2358], ["O", 0.5214, 0.1089, 0.6664], ["Ta", 0.5958, 0.4613, 0.7046], ["O", 0.7371, 0.7763, 0.5], ["O", 0.2965, 0.5192, 0.1004], ["O", 0.346, 0.1592, 0.5355], ["Ta", 0.5457, 0.2682, 0.9579], ["O", 0.2875, 0.4895, 0.8108], ["O", 0.9674, 0.1186, 0.5638], ["Ta", 0.8401, 0.3681, 0.2566], ["Sr", 0.9314, 0.5249, 0.7464], ["Ta", 0.1808, 0.9766, 0.2494], ["O", 0.1273, 0.6231, 0.2212], ["Sr", 0.036, 0.7985, 0.0225], ["Sr", 0.9254, 0.819, 0.3568], ["O", 0.6526, 0.8138, 0.7345], ["Sr", 0.476, 0.745, 0.689], ["Sr", 0.0616, 0.7764, 0.6392], ["O", 0.32, 0.7182, 0.839], ["O", 0.9945, 0.5047, 0.509], ["O", 0.5389, 0.6956, 0.388], ["O", 0.407, 0.9065, 0.8288], ["Ta", 0.4798, 0.5756, 0.4573], ["O", 0.7485, 0.4908, 0.1943], ["O", 0.6252, 0.136, 0.9667], ["O", 0.3009, 0.0273, 0.1589], ["O", 0.223, 0.9041, 0.6706], ["Sr", 0.5937, 0.1283, 0.1933], ["Sr", 0.4384, 0.5514, 0.9475], ["O", 0.9146, 0.6283, 0.3452], ["Ta", 0.2523, 0.8779, 0.8197], ["O", 0.7478, 0.9893, 0.6684], ["O", 0.1983, 0.2945, 0.1857], ["Ta", 0.1003, 0.2977, 0.3172], ["Sr", 0.1835, 0.4441, 0.5698], ["O", 0.7044, 0.3365, 0.9599], ["Sr", 0.8251, 0.1819, 0.9892], ["Sr", 0.3562, 0.3997, 0.2414], ["Ta", 0.2882, 0.6546, 0.1898], ["Ta", 0.7815, 0.8274, 0.6354], ["O", 0.9998, 0.4279, 0.2664], ["Sr", 0.9141, 0.3121, 0.5419], ["O", 0.112, 0.2929, 0.9455], ["O", 0.5101, 0.373, 0.6143], ["Ta", 0.8322, 0.0569, 0.5479], ["Sr", 0.9085, 0.0825, 0.2525], ["Sr", 0.2435, 0.1557, 0.0209], ["Sr", 0.2994, 0.7908, 0.4405], ["O", 0.9515, 0.1559, 0.8323], ["O", 0.7496, 0.4466, 0.674], ["O", 0.4934, 0.4413, 0.3762], ["O", 0.1224, 0.7793, 0.8311], ["O", 0.1105, 0.696, 0.4459], ["O", 0.2026, 0.9537, 0.398], ["O", 0.5592, 0.5939, 0.7855], ["O", 0.3506, 0.6118, 0.3175], ["O", 0.5384, 0.3772, 0.8363], ["O", 0.0336, 0.356, 0.7098], ["O", 0.812, 0.995, 0.4026], ["O", 0.747, 0.7976, 0.2186], ["O", 0.176, 0.4444, 0.3624], ["O", 0.4157, 0.2032, 0.9117], ["Ta", 0.0551, 0.571, 0.3699], ["O", 0.7802, 0.029, 0.1111], ["O", 0.9422, 0.2568, 0.33], ["Ta", 0.7646, 0.4606, 0.0303], ["Ta", 0.0695, 0.2448, 0.8068], ["O", 0.756, 0.1889, 0.5444], ["O", 0.255, 0.814, 0.2119], ["O", 0.4998, 0.3037, 0.1049], ["O", 0.8562, 0.538, 0.9356], ["O", 0.3578, 0.6237, 0.5519], ["O", 0.5598, 0.1016, 0.4066], ["O", 0.5879, 0.5649, 0.566], ["O", 0.6383, 0.5557, 0.0171], ["O", 0.1956, 0.1731, 0.7418], ["O", 0.1068, 0.6041, 0.9563], ["Sr", 0.6244, 0.8867, 0.3746], ["Sr", 0.3819, 0.2641, 0.7286], ["O", 0.1935, 0.9661, 0.9398], ["O", 0.1265, 0.2695, 0.4651], ["O", 0.8409, 0.8156, 0.0008], ["O", 0.8851, 0.358, 0.0863], ["Sr", 0.5857, 0.9955, 0.8159], ["O", 0.0418, 0.9188, 0.2044], ["Sr", 0.4246, 0.8819, 0.0663], ["Sr", 0.0976, 0.4529, 0.0788], ["Ta", 0.723, 0.8865, 0.0951], ["Sr", 0.7197, 0.6976, 0.8822], ["O", 0.4249, 0.6916, 0.1038], ["O", 0.7782, 0.4083, 0.4016], ["O", 0.8607, 0.7084, 0.693], ["O", 0.1152, 0.5939, 0.7004], ["Sr", 0.6075, 0.6465, 0.1969], ["O", 0.6212, 0.8514, 0.9832], ["O", 0.9182, 0.8919, 0.5674], ["Ta", 0.1967, 0.616, 0.8272], ["Sr", 0.6214, 0.2949, 0.4487], ["O", 0.4518, 0.9137, 0.5175]]}, "run_times": ["r²SCAN and HSE06 on the channel's crystal in our DFT code (8 atoms): 26 s on 16 vCPUs (Intel Xeon).", "melt, quench and vibrations of the glass with PET-MAD, 6 runs (104 atoms): 2,223 to 2,954 s each on 4 vCPUs (AMD EPYC).", "r²SCAN relaxation of the glass in our DFT code, 6 runs (104 atoms): 167 to 684 s each on 16 vCPUs (AMD EPYC).", "levels of the glass in our DFT code, once with HSE06 and twice with dielectric-dependent PBE0, 6 runs (104 atoms): 292 to 450 s each on 16 vCPUs (AMD EPYC).", "melt and quench of the insulator on the channel with PET-MAD, 10 runs (208 atoms): 843 to 2,215 s each on 16 vCPUs (AMD EPYC, Intel Xeon).", "r²SCAN relaxation of the stack in our DFT code, 10 runs (208 atoms): 135 to 441 s each on 16 vCPUs (AMD EPYC, Intel Xeon)."]}